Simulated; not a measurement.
{"formula": "InGaF6", "space_group": "P-31c", "property": "effective masses", "method": {"name": "r²SCAN without spin–orbit coupling or phonons, as the bare bands' conductivity masses, averaged over each edge's carriers at 300 K", "program": "The DFT code and BoltzTraP2 26.3.1", "known_error": "We have no test on bands as narrow as its holes', whose masses depend strongly on the functional, and whose real carriers often hop as small polarons, while in our tests the electrons' masses of 12 semiconductors were 8% off HSE06's."}, "notes": ["A carrier's mass is the harmonic mean over directions.", "The distance to the next band is the least at one k-point, among the states within 0.1 eV of the edge.", "Coordinates of k are in the reciprocal axes of the conventional cell.", "The remaining notes are on the crystal's structure and ground state.", "The gap of a halide in r²SCAN is typically 25 to 35% too narrow, by our tests."], "caution": "The crystal's structure or ground state is in some doubt; see the notes after the results.", "values": {"electron_mass_mₑ": 0.5, "electron_masses_by_direction_mₑ": {"in the ab plane": 0.52, "along c": 0.47}, "electron_density_of_states_mass_mₑ": 0.5, "effective_density_of_conduction_states_at_300_K_per_cm3": 8.8e+18, "conduction_bottom_at": "Γ", "distance_to_the_next_conduction_band_eV": 1.79, "hole_mass_mₑ": 12, "hole_masses_by_direction_mₑ": {"in the ab plane": 11, "along c": 13}, "hole_density_of_states_mass_mₑ": 14, "effective_density_of_valence_states_at_300_K_per_cm3": 1.3e+21, "valence_top_at": "near k = (0.67, −0.33, 0.11)", "distance_to_the_next_valence_band_eV": 0.0}, "structure": {"cell": {"a": 4.991, "c": 9.335}, "sites": [["In", "2c", "1/3", "2/3", 0.25], ["Ga", "2b", 0, 0, 0], ["F", "12i", 0.0145, 0.3153, 0.1179]], "relaxed_in": "r²SCAN", "starting_structure": "a calculated one from the Alexandria database"}, "ground_state": {"method": "r²SCAN", "program": "dft", "energy_above_hull_meV_per_atom": 7, "magnetic_order": "none"}, "notes_on_the_results": {"notes": ["The remaining notes are on the crystal's structure and ground state.", "The crystal lies 7 meV per atom above another structure of this formula, one from Alexandria in space group R-3."]}, "run_times": {"this_property": ["r²SCAN single point with band energies, 2 runs (16 atoms, 48 k-points): 10 s (bands at 44 k-points) and 14 s (bands at 62 k-points) on 4 vCPUs (AMD EPYC).", "r²SCAN single point with band energies, 3 runs (16 atoms, 48 k-points): from 7 s to 18 s (both of those: bands at 320 k-points) on 16 vCPUs (AMD EPYC), summing to 36 s.", "BoltzTraP2, band interpolation and Boltzmann transport (16 atoms, 14 bands, 288 irreducible k-points): 8 s on 4 vCPUs (AMD EPYC).", "Together these used 12 vCPU-minutes."]}}